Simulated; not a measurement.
{"material": "amorphous SiO₂/largely crystalline HfO₂ with an oxide layer of 50% Mg and 50% W", "family": "dipole layers between amorphous silica and largely crystalline hafnia", "design": {"dopant": "Mg", "codopant": "W", "share": 50}, "added_cations_1e14_per_cm2": {"Mg": 3.63, "W": 3.63}, "method": "Learned potentials made this structure. NEP89 quenched the two films, and PET-MAD relaxed them, and then, with every mass set to 25 u, melted the middle of the stack at 5000 K, held it at 3200 K for 4.5 ps, cooled it to 1400 K in 9 ps and then to 100 K, and relaxed it. r²SCAN at 500 eV (PAW, Γ point, dipole correction) then relaxed it for up to 12 steps, towards 0.12 eV/Å. Atoms tagged 0 stayed where the potentials put them, and those tagged 2 moved as one body. The undoped stacks' and crystalline oxides' values were calculated beforehand in the DFT code, with the same PAW files. A threshold shift is the vacuum step of a blank, which is the same stack with a layer of HfO₂, less this stack's.", "check_against_measurements": "This method missed its check: for six elements, differences between mean shifts were 0.32 V off, where 0.25 was allowed and predicting no change gives 0.44. That supports a large change's direction, and not its size. The other quantities are unchecked. No measured shift was compared for W.", "limits": "There is no silicon channel, gate metal or fixed charge, and the layer was put at the interface by hand. The potentials have no explicit long-range electrostatics. PET-MAD's energies favour large dipoles more than r²SCAN's do, so it probably exaggerates differences between layers. The slab's free faces can set its gap. The melt's height is fixed by an assumed volume for each oxide, which the added thickness mostly repeats.", "note": "This is one small glass. Its step scatters from glass to glass by 0.6 to 1.2 V, depending on the layer, so only the mean of many is a prediction. A state's shares are as the DFT code divides it among the atoms, and another division would give other shares.", "zero_of_the_shifts": "The blank only adds HfO₂ to HfO₂, which should shift nothing, yet its vacuum step lies 0.26 ± 0.05 V from that of the stack with no layer, for an unknown cause. So the zero of these shifts is unsure by about that much, and those from the blank were mostly more negative than the measured ones. This layer's mean shift is negative from the blank and positive from the stack with no layer, so the calculation doesn't show which way it moves a threshold.", "threshold_shift_of_all_cells_V": {"mean": -0.218, "standard_error": 0.084, "cells": 128, "mean_from_the_stack_with_no_layer": 0.047}, "r2SCAN": {"vacuum_step_hafnia_less_silica_eV": -0.663, "slab_gap_eV": 2.713, "highest_filled_state_shares": {"O": 0.95, "Si": 0.0, "Hf": 0.04, "Mg": 0.0, "W": 0.0}, "lowest_empty_state_shares": {"O": 0.39, "Si": 0.0, "Hf": 0.08, "Mg": 0.01, "W": 0.52}, "threshold_shift_V": -0.427, "largest_force_left_eV_per_angstrom": 0.091, "dopants": {"Mg": {"effective_coordination_number": 4.24, "oxygen_bond_angstrom": 2.036, "share_of_its_oxygens_on_Si": 0.18, "share_of_its_oxygens_on_Hf": 0.71}, "W": {"effective_coordination_number": 4.08, "oxygen_bond_angstrom": 1.791, "share_of_its_oxygens_on_Si": 0.0, "share_of_its_oxygens_on_Hf": 0.76}}, "Si_O_Si_bridges": 48, "oxygens_on_one_Si": 1, "O_O_bonds": 0}, "structure_from_the_learned_potentials": {"cell_angstrom": [10.5, 10.5, 30.0], "elements": "O O O Si O O Si Si O O O O O O Si O O Si Si O O O Si O O Si Si Si Si O O O Si Si O O O O O O O O O Si O Si O O O O O O Si Si Si O Si O Si O Si O O Si O Si Si O O O O O O O Hf Hf O O O Hf O O O Hf O Hf Hf O O O O Hf O Hf O O Hf O Hf O Hf O O Hf O Hf O O O O O O Hf O O O O Hf Hf Hf O O O O O Hf O Hf O O O Hf Hf Hf O O Hf O Hf O O O O O Mg W O O O O W Mg O O O O O Mg Mg O O O O O W O W O", "tags": "010101000100110001111001111100000010100001110011001100111000000011110011212111122111122221111111211112222122122221112211222111121211211221221121111111111111111111111111", "positions_angstrom": [[1.491, 1.993, 9.007], [2.18, 4.228, 10.388], [9.067, 2.102, 5.501], [4.65, 9.305, 11.864], [9.126, 8.83, 7.659], [2.559, 5.85, 12.42], [10.117, 4.784, 8.383], [3.852, 3.66, 6.67], [1.049, 8.034, 7.725], [4.798, 8.696, 10.39], [8.272, 7.332, 5.658], [5.706, 0.946, 8.228], [7.365, 2.162, 9.912], [0.329, 10.109, 9.245], [5.2, 6.271, 7.285], [8.322, 10.027, 5.463], [3.523, 3.583, 8.23], [0.709, 0.974, 10.0], [2.0, 4.368, 11.986], [0.421, 4.395, 12.372], [8.781, 8.861, 11.911], [2.605, 4.09, 5.758], [10.39, 8.672, 8.661], [1.62, 0.643, 11.297], [9.118, 6.247, 11.899], [8.436, 2.114, 11.127], [7.579, 9.882, 11.575], [9.596, 4.738, 11.527], [1.323, 4.971, 6.132], [8.034, 4.657, 5.855], [4.728, 7.453, 6.279], [4.507, 6.543, 8.732], [7.152, 0.854, 8.979], [3.943, 8.838, 6.575], [2.561, 7.463, 10.273], [4.949, 4.838, 6.58], [9.962, 4.716, 9.958], [9.481, 3.463, 7.679], [6.614, 1.457, 5.782], [8.233, 0.871, 7.76], [0.058, 4.29, 5.393], [7.307, 10.05, 9.969], [2.566, 3.019, 12.743], [3.838, 7.87, 9.364], [1.112, 4.947, 7.76], [1.286, 8.006, 6.113], [9.878, 1.716, 10.54], [3.561, 2.1, 10.605], [4.82, 10.1, 6.148], [6.773, 6.34, 7.546], [8.497, 3.574, 11.834], [10.003, 7.711, 9.89], [9.26, 3.594, 6.062], [5.319, 1.043, 6.638], [2.741, 2.965, 9.507], [4.649, 2.434, 14.547], [2.887, 1.408, 12.033], [9.29, 6.03, 7.743], [9.034, 8.709, 6.034], [0.013, 8.662, 5.385], [8.076, 6.075, 6.662], [2.578, 8.879, 5.724], [1.52, 6.485, 5.635], [8.101, 0.973, 6.137], [4.322, 0.382, 12.13], [2.323, 7.359, 11.876], [9.8, 7.671, 11.488], [0.785, 7.801, 12.159], [3.565, 8.89, 8.154], [4.25, 2.17, 6.242], [9.489, 1.762, 16.151], [7.947, 0.884, 12.094], [6.957, 5.407, 23.909], [9.815, 3.455, 19.495], [4.245, 5.644, 24.009], [6.903, 7.226, 18.756], [0.877, 5.071, 18.12], [7.907, 9.013, 19.362], [2.269, 8.648, 16.641], [4.362, 1.742, 24.048], [8.269, 0.293, 24.051], [2.88, 9.466, 19.202], [6.935, 5.309, 18.088], [9.498, 8.378, 20.451], [9.043, 4.223, 16.992], [7.026, 7.335, 23.222], [1.463, 3.6, 22.44], [5.323, 7.357, 24.442], [0.043, 3.525, 24.028], [8.942, 6.658, 19.324], [6.93, 4.71, 14.798], [1.494, 10.075, 18.035], [3.122, 7.252, 21.178], [2.585, 5.077, 16.989], [8.438, 1.235, 21.625], [10.495, 8.691, 17.583], [9.619, 9.115, 23.844], [4.591, 3.553, 20.314], [3.864, 5.624, 20.354], [0.559, 7.15, 20.752], [4.342, 8.8, 20.346], [8.086, 8.093, 24.615], [8.372, 6.217, 22.078], [9.235, 5.144, 23.602], [5.752, 1.991, 22.615], [2.666, 9.796, 14.992], [2.776, 2.151, 22.967], [4.955, 5.432, 22.194], [1.508, 3.558, 15.949], [2.391, 5.057, 23.446], [3.04, 0.034, 24.208], [8.544, 9.048, 22.134], [6.447, 3.913, 22.46], [8.091, 1.515, 18.799], [3.403, 9.712, 21.927], [0.521, 1.402, 18.355], [10.318, 6.804, 24.088], [4.234, 8.971, 23.678], [7.856, 5.631, 16.327], [6.638, 0.075, 18.931], [4.692, 3.692, 24.523], [5.553, 0.052, 24.168], [8.08, 3.332, 23.507], [6.885, 7.412, 16.703], [5.474, 7.005, 20.106], [10.478, 5.37, 19.905], [2.038, 4.585, 20.687], [9.446, 1.836, 23.385], [4.965, 1.323, 18.478], [0.267, 0.387, 23.996], [4.654, 9.725, 15.003], [9.737, 1.451, 20.016], [6.889, 0.152, 22.543], [0.15, 3.157, 17.345], [6.762, 2.799, 16.84], [2.938, 7.385, 23.904], [1.748, 0.255, 22.475], [5.482, 8.93, 18.421], [1.355, 6.862, 22.697], [5.86, 8.806, 22.275], [0.395, 1.865, 21.807], [0.003, 5.001, 22.007], [0.897, 8.831, 22.811], [5.778, 0.04, 20.665], [5.719, 8.937, 16.429], [5.228, 4.161, 14.431], [3.427, 8.413, 12.593], [7.08, 10.398, 16.797], [6.226, 9.37, 12.407], [4.991, 4.672, 12.828], [0.491, 7.778, 16.04], [5.426, 0.671, 13.894], [2.904, 3.198, 18.073], [2.639, 1.408, 20.368], [4.098, 5.028, 15.505], [3.626, 5.894, 18.407], [1.598, 6.379, 15.778], [7.656, 3.637, 18.88], [2.48, 2.273, 14.903], [9.436, 6.866, 15.786], [7.22, 3.887, 20.75], [0.689, 8.877, 14.656], [2.504, 0.795, 13.62], [0.071, 10.041, 20.08], [7.714, 1.494, 16.167], [2.245, 0.678, 16.322], [3.762, 2.314, 19.354], [7.164, 1.349, 14.505]]}, "structure_after_r2SCAN": {"cell_angstrom": [10.5, 10.5, 30.0], "elements": "O O O Si O O Si Si O O O O O O Si O O Si Si O O O Si O O Si Si Si Si O O O Si Si O O O O O O O O O Si O Si O O O O O O Si Si Si O Si O Si O Si O O Si O Si Si O O O O O O O Hf Hf O O O Hf O O O Hf O Hf Hf O O O O Hf O Hf O O Hf O Hf O Hf O O Hf O Hf O O O O O O Hf O O O O Hf Hf Hf O O O O O Hf O Hf O O O Hf Hf Hf O O Hf O Hf O O O O O Mg W O O O O W Mg O O O O O Mg Mg O O O O O W O W O", "tags": "010101000100110001111001111100000010100001110011001100111000000011110011212111122111122221111111211112222122122221112211222111121211211221221121111111111111111111111111", "positions_angstrom": [[1.491, 1.993, 9.007], [2.186, 4.258, 10.353], [9.067, 2.102, 5.501], [4.742, 9.327, 11.84], [9.126, 8.83, 7.659], [2.636, 5.89, 12.399], [10.117, 4.784, 8.383], [3.852, 3.66, 6.67], [1.049, 8.034, 7.725], [4.842, 8.71, 10.36], [8.272, 7.332, 5.658], [5.706, 0.946, 8.228], [7.403, 2.156, 9.912], [0.359, 10.094, 9.272], [5.2, 6.271, 7.285], [8.322, 10.027, 5.463], [3.523, 3.583, 8.23], [0.757, 0.956, 10.033], [2.061, 4.422, 11.956], [0.483, 4.404, 12.356], [8.875, 8.888, 11.889], [2.605, 4.09, 5.758], [10.39, 8.672, 8.661], [1.732, 0.677, 11.297], [9.176, 6.247, 11.906], [8.46, 2.092, 11.144], [7.625, 9.836, 11.531], [9.638, 4.73, 11.536], [1.323, 4.971, 6.132], [8.034, 4.657, 5.855], [4.728, 7.453, 6.279], [4.507, 6.543, 8.732], [7.152, 0.854, 8.979], [3.943, 8.838, 6.575], [2.589, 7.51, 10.291], [4.949, 4.838, 6.58], [9.963, 4.697, 9.956], [9.481, 3.463, 7.679], [6.614, 1.457, 5.782], [8.233, 0.871, 7.76], [0.058, 4.29, 5.393], [7.358, 10.033, 9.931], [2.723, 3.118, 12.675], [3.861, 7.882, 9.369], [1.112, 4.947, 7.76], [1.286, 8.006, 6.113], [9.907, 1.642, 10.616], [3.634, 2.144, 10.548], [4.82, 10.1, 6.148], [6.773, 6.34, 7.546], [8.547, 3.554, 11.847], [10.041, 7.692, 9.887], [9.26, 3.594, 6.062], [5.319, 1.043, 6.638], [2.738, 2.982, 9.496], [4.958, 2.726, 14.338], [3.028, 1.466, 11.989], [9.29, 6.03, 7.743], [9.034, 8.709, 6.034], [0.013, 8.662, 5.385], [8.076, 6.075, 6.662], [2.578, 8.879, 5.724], [1.52, 6.485, 5.635], [8.101, 0.973, 6.137], [4.494, 0.428, 12.029], [2.388, 7.413, 11.9], [9.867, 7.666, 11.489], [0.837, 7.816, 12.179], [3.565, 8.89, 8.154], [4.25, 2.17, 6.242], [9.924, 2.124, 15.979], [7.864, 0.865, 12.083], [7.553, 5.772, 23.769], [10.32, 3.819, 19.331], [4.841, 6.009, 23.869], [7.448, 7.579, 18.591], [1.387, 5.406, 17.988], [8.436, 9.357, 19.229], [2.709, 8.913, 16.629], [4.958, 2.106, 23.908], [8.865, 0.658, 23.911], [3.432, 9.829, 19.088], [7.446, 5.654, 17.948], [10.042, 8.72, 20.282], [9.531, 4.591, 16.785], [7.622, 7.7, 23.083], [2.059, 3.965, 22.3], [5.919, 7.722, 24.302], [0.639, 3.89, 23.888], [9.475, 6.991, 19.191], [7.286, 4.981, 14.625], [1.953, 10.382, 18.014], [3.691, 7.586, 21.022], [3.081, 5.405, 16.86], [9.023, 1.604, 21.499], [10.952, 8.954, 17.58], [10.215, 9.48, 23.704], [5.144, 3.879, 20.137], [4.45, 5.955, 20.203], [1.107, 7.505, 20.609], [4.902, 9.146, 20.208], [8.682, 8.458, 24.476], [8.968, 6.582, 21.938], [9.831, 5.509, 23.463], [6.348, 2.356, 22.476], [3.096, 10.036, 15.012], [3.372, 2.516, 22.827], [5.551, 5.796, 22.054], [1.989, 3.873, 15.825], [2.987, 5.422, 23.306], [3.636, 0.398, 24.068], [9.14, 9.413, 21.994], [7.043, 4.278, 22.321], [8.636, 1.841, 18.701], [3.982, 10.059, 21.789], [1.02, 1.756, 18.198], [10.914, 7.169, 23.949], [4.83, 9.336, 23.538], [8.25, 5.919, 16.148], [7.179, 0.426, 18.789], [5.288, 4.057, 24.383], [6.149, 0.417, 24.029], [8.676, 3.696, 23.367], [7.358, 7.739, 16.539], [6.037, 7.346, 19.951], [11.007, 5.726, 19.787], [2.612, 4.948, 20.544], [10.042, 2.201, 23.246], [5.481, 1.634, 18.318], [0.863, 0.752, 23.856], [5.087, 10.033, 14.89], [10.296, 1.827, 19.886], [7.485, 0.516, 22.403], [0.612, 3.514, 17.202], [7.258, 3.173, 16.813], [3.534, 7.75, 23.764], [2.344, 0.62, 22.335], [6.02, 9.278, 18.283], [1.951, 7.227, 22.557], [6.456, 9.17, 22.135], [0.98, 2.238, 21.659], [0.584, 5.341, 21.863], [1.493, 9.196, 22.672], [6.346, 0.406, 20.52], [6.213, 9.283, 16.298], [5.589, 4.446, 14.212], [3.513, 8.466, 12.59], [7.558, 10.778, 16.616], [6.316, 9.266, 12.345], [5.332, 4.966, 12.611], [0.906, 8.059, 16.005], [5.801, 0.971, 13.726], [3.426, 3.526, 17.901], [3.172, 1.757, 20.224], [4.517, 5.37, 15.288], [4.187, 6.192, 18.245], [2.041, 6.698, 15.665], [8.168, 3.974, 18.74], [2.854, 2.5, 14.803], [9.857, 7.178, 15.69], [7.775, 4.26, 20.599], [1.092, 9.189, 14.644], [2.759, 0.947, 13.58], [0.635, 10.396, 19.92], [8.146, 1.897, 16.004], [2.724, 0.961, 16.276], [4.291, 2.648, 19.182], [7.491, 1.869, 14.368]]}, "run_times": ["melt and quench of 2 cells with the learned potential PET-MAD, 64 runs (168 atoms): 2,163 to 6,279 s each on 4 vCPUs (AMD EPYC, Intel Xeon).", "r²SCAN relaxation, 128 runs (168 atoms): 108 to 1,215 s each on 16 vCPUs (AMD EPYC, Intel Xeon).", "HSE06 single point, 4 runs (168 atoms): 489 to 774 s each on 16 vCPUs (AMD EPYC)."]}